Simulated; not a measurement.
{"formula": "Cs3AcO3", "space_group": "Imma", "property": "spin–orbit splittings at the band edges", "method": {"name": "r²SCAN with spin–orbit coupling", "program": "dft", "known_error": "In our tests on 11 semiconductors with no atom heavier than tellurium, r²SCAN's split-off energies were typically 5% under the measured ones (in Carrier and Wei, arXiv:cond-mat/0403409), while its gaps are usually too narrow, and its spin splittings have had only one test against measurement (Sakano et al., arXiv:1205.3005)."}, "notes": ["The bands, and so the gap, were made self-consistent with spin–orbit coupling, with no atom moved.", "The crystal has an inversion, which with time reversal keeps every level twofold, so no band's spins are split.", "The remaining notes are on the crystal's structure and ground state.", "The gap in r²SCAN+rVV10 is typically 20 to 30% too narrow, by our tests.", "With spin–orbit coupling a gap in r²SCAN+rVV10 is usually too narrow, so it needn't be nearer the real one than the gap without."], "structure": {"cell": {"a": 7.656, "b": 8.142, "c": 12.172}, "sites": [["Cs", "4e", 0, 0.25, 0.225], ["Cs", "8f", 0.2573, 0, 0], ["Ac", "4e", 0, 0.25, 0.7781], ["O", "4e", 0, 0.25, 0.9725], ["O", "8g", 0.25, 0.554, 0.25]], "relaxed_in": "r²SCAN+rVV10", "starting_structure": "a calculated one from the Alexandria database"}, "values": {"r²SCAN_gap_without_the_coupling_eV": 1.67, "r²SCAN_gap_with_the_coupling_eV": 1.47, "valence_top_at": "Γ", "conduction_bottom_at": "Γ", "valence_spin_splitting_meV": 0, "valence_spin_splitting_coefficient_α_eV_Å": 0, "conduction_spin_splitting_meV": 0, "conduction_spin_splitting_coefficient_α_eV_Å": 0}, "ground_state": {"method": "r²SCAN+rVV10", "program": "dft", "energy_above_hull_meV_per_atom": 46, "magnetic_order": "none"}, "notes_on_the_results": {"notes": ["Without the coupling, neither edge is a threefold level that lies clear of the other bands, so no split-off energy is given."]}, "run_times": {"this_property": ["r²SCAN single point, 2 runs (14 atoms): 20 s (3×3×3 k-mesh) and 33 s (5×5×5 k-mesh) on 4 vCPUs (Intel Xeon).", "r²SCAN single point with band energies (14 atoms, 3×3×3 k-mesh, bands at 45 k-points): 11 s on 16 vCPUs (Intel Xeon).", "r²SCAN single point with band energies, 4 runs (14 atoms, 3×3×3 k-mesh): from 10 s to 21 s (both of those: bands at 7 k-points) on 4 vCPUs (Intel Xeon), summing to 67 s.", "r²SCAN+SOC single point with band energies (14 atoms, 3×3×3 k-mesh, with a search for the band edges over many further k-points): 3.7 min on 16 vCPUs (Intel Xeon).", "Together these used 70 vCPU-minutes."]}}